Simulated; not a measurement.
{"material": "amorphous SiO₂/largely crystalline HfO₂ with an oxide layer of 50% In and 50% Nd", "family": "dipole layers between amorphous silica and largely crystalline hafnia", "design": {"dopant": "Nd", "codopant": "In", "share": 50}, "added_cations_1e14_per_cm2": {"In": 3.63, "Nd": 3.63}, "method": "Learned potentials made this structure. NEP89 quenched the two films, and PET-MAD relaxed them, and then, with every mass set to 25 u, melted the middle of the stack at 5000 K, held it at 3200 K for 4.5 ps, cooled it to 1400 K in 9 ps and then to 100 K, and relaxed it. r²SCAN in our DFT code at 500 eV (PAW, Γ point, dipole correction) then relaxed it for up to 12 steps, towards 0.12 eV/Å. Atoms tagged 0 stayed where the potentials put them, and those tagged 2 moved as one body. The undoped stacks' and crystalline oxides' values were calculated beforehand in our DFT code, with the same PAW files. A threshold shift is the vacuum step of a blank, which is the same stack with a layer of HfO₂, less this stack's. The learned potential is poor for open 4f shells, so it melted La in place of Nd, and only the DFT relaxation tells the two apart. There Nd is trivalent, with its 4f electrons held in the core, so their levels are left out of the gap.", "check_against_measurements": "This method missed its check: for six elements, differences between mean shifts were 0.32 V off, where 0.25 was allowed and predicting no change gives 0.44. That supports a large change's direction, and not its size. The other quantities are unchecked. No measured shift was compared for In. No measured shift was compared for Nd.", "limits": "There is no silicon channel, gate metal or fixed charge, and the layer was put at the interface by hand. The potentials have no explicit long-range electrostatics. PET-MAD's energies favour large dipoles more than r²SCAN's do, so it probably exaggerates differences between layers. The slab's free faces can set its gap. The melt's height is fixed by an assumed volume for each oxide, which the added thickness mostly repeats.", "note": "This is one small glass. Its step scatters from glass to glass by 0.6 to 1.2 V, depending on the layer, so only the mean of many is a prediction. A state's shares are as our DFT code divides it among the atoms, and another division would give other shares.", "caution": "Some of these results are doubtful; see the notes after them.", "zero_of_the_shifts": "The blank only adds HfO₂ to HfO₂, which should shift nothing, yet its vacuum step lies 0.26 ± 0.05 V from that of the stack with no layer, for an unknown cause. So the zero of these shifts is unsure by about that much, and those from the blank were mostly more negative than the measured ones.", "threshold_shift_of_all_cells_V": {"mean": -0.443, "standard_error": 0.072, "cells": 127, "mean_from_the_stack_with_no_layer": -0.181}, "r2SCAN": {"vacuum_step_hafnia_less_silica_eV": -1.54, "slab_gap_eV": 3.608, "highest_filled_state_shares": {"O": 0.95, "Si": 0.03, "Hf": 0.0, "Nd": 0.0, "In": 0.01}, "lowest_empty_state_shares": {"O": 0.57, "Si": 0.02, "Hf": 0.11, "Nd": 0.07, "In": 0.23}, "threshold_shift_V": 0.656, "largest_force_left_eV_per_angstrom": 0.116, "dopants": {"In": {"effective_coordination_number": 4.23, "oxygen_bond_angstrom": 2.081, "share_of_its_oxygens_on_Si": 0.53, "share_of_its_oxygens_on_Hf": 0.47}, "Nd": {"effective_coordination_number": 5.22, "oxygen_bond_angstrom": 2.396, "share_of_its_oxygens_on_Si": 0.26, "share_of_its_oxygens_on_Hf": 0.84}}, "Si_O_Si_bridges": 42, "oxygens_on_one_Si": 12, "O_O_bonds": 0}, "structure_from_the_learned_potentials": {"cell_angstrom": [10.5, 10.5, 29.0], "elements": "O Si O O O O Si O O O Si O O Si O O Si Si Si O O Si O O O Si Si O Si O O O Si O O Si Si O O Si O Si O Si O O O O Si Si O O Si O O Si O O Si O O O O O O O Si O O O Si O O O Hf O O O O O Hf O O Hf O O Hf O O O Hf O O O Hf O O O Hf O Hf O O O O O O O O O O O Hf O O Hf Hf Hf O O Hf O O Hf Hf Hf Hf Hf Hf Hf O O O Hf Hf Hf O O O O O O Hf O O O O O O O Nd O O O Nd O O Nd In In Nd In O In", "tags": "01001000101100110111010010110011010010011000100000010010000101110110111111221222111211221221211221211122211212222211212222212122211111112111121211111111111111111111", "positions_angstrom": [[7.891, 5.193, 6.202], [10.339, 10.062, 10.019], [6.822, 0.282, 7.932], [1.609, 0.13, 7.882], [1.896, 1.708, 10.117], [0.536, 1.276, 5.761], [8.693, 3.921, 6.866], [8.406, 7.182, 7.903], [8.735, 0.221, 13.76], [0.491, 7.145, 7.796], [8.509, 3.64, 9.874], [8.016, 2.112, 9.64], [2.058, 3.404, 5.252], [9.74, 7.282, 8.842], [9.936, 6.374, 10.121], [4.913, 10.422, 9.627], [4.563, 2.6, 8.141], [0.527, 8.592, 14.738], [3.627, 3.967, 10.664], [7.34, 4.552, 10.527], [5.439, 8.671, 7.635], [9.099, 9.608, 12.66], [3.94, 5.146, 5.113], [1.858, 6.798, 5.523], [2.967, 5.121, 9.746], [4.308, 0.776, 5.812], [6.03, 5.441, 10.666], [10.325, 8.684, 13.267], [6.03, 9.64, 8.786], [7.02, 7.79, 5.729], [5.197, 9.072, 12.194], [1.279, 9.654, 10.555], [7.302, 1.797, 8.198], [9.64, 8.84, 9.262], [4.41, 7.724, 5.368], [0.564, 7.515, 6.199], [6.436, 8.411, 11.44], [9.622, 7.086, 5.571], [4.414, 2.258, 5.063], [2.111, 1.712, 11.721], [9.423, 10.388, 11.323], [1.221, 1.483, 8.685], [6.127, 2.892, 8.238], [3.434, 6.524, 5.849], [2.791, 3.23, 11.88], [3.928, 3.719, 7.186], [5.436, 10.142, 5.455], [4.317, 1.161, 7.404], [8.194, 6.815, 6.323], [3.628, 3.622, 5.597], [8.135, 2.38, 6.914], [2.159, 8.722, 14.866], [0.884, 2.815, 6.181], [3.536, 6.479, 7.459], [10.239, 0.958, 9.134], [1.424, 10.497, 6.26], [8.848, 4.271, 8.427], [2.868, 0.084, 5.524], [5.616, 8.594, 6.018], [9.828, 3.835, 10.787], [0.703, 9.109, 5.942], [4.904, 4.594, 11.464], [1.094, 5.401, 12.048], [3.122, 0.524, 12.121], [10.112, 3.799, 6.093], [4.076, 2.781, 9.661], [3.804, 6.374, 9.049], [1.507, 2.741, 7.698], [5.407, 5.951, 9.277], [6.811, 8.741, 9.915], [10.142, 5.365, 11.365], [3.534, 7.676, 9.891], [3.423, 1.061, 17.431], [10.004, 0.567, 20.373], [10.088, 0.582, 22.407], [8.341, 9.966, 22.12], [7.909, 8.101, 14.941], [6.589, 9.644, 23.932], [8.339, 7.242, 21.928], [8.336, 1.992, 21.921], [10.221, 1.354, 14.638], [6.421, 4.914, 20.146], [8.901, 5.371, 17.543], [4.838, 8.496, 23.509], [3.075, 0.641, 20.24], [8.047, 5.522, 15.188], [1.337, 8.498, 23.513], [1.337, 4.719, 22.123], [1.288, 5.91, 18.042], [4.837, 9.967, 22.118], [8.337, 3.243, 23.507], [4.797, 6.358, 17.798], [8.338, 4.717, 22.121], [6.071, 0.711, 17.665], [1.245, 1.342, 19.792], [3.089, 1.951, 23.876], [3.092, 7.202, 23.885], [5.359, 1.27, 15.066], [6.588, 5.831, 22.412], [5.34, 9.236, 19.313], [4.844, 8.323, 17.684], [3.838, 3.919, 17.343], [4.835, 4.719, 22.122], [6.584, 7.203, 23.88], [6.587, 1.951, 23.875], [6.798, 3.414, 16.597], [5.389, 2.808, 19.108], [4.834, 7.243, 21.925], [8.832, 1.631, 16.014], [4.835, 1.992, 21.921], [10.084, 1.95, 23.88], [1.337, 9.968, 22.12], [3.087, 0.582, 22.406], [1.334, 7.245, 21.93], [2.219, 4.374, 15.106], [7.238, 3.012, 20.205], [8.339, 8.495, 23.511], [4.98, 0.683, 19.421], [3.086, 9.644, 23.933], [1.334, 1.995, 21.923], [4.836, 3.243, 23.507], [10.089, 9.642, 23.936], [10.085, 7.2, 23.889], [1.34, 6.973, 19.758], [10.087, 5.833, 22.415], [8.676, 3.759, 16.054], [1.336, 3.246, 23.509], [6.589, 0.58, 22.405], [3.086, 5.834, 22.414], [5.236, 2.312, 16.783], [8.822, 3.161, 19.195], [1.418, 3.144, 19.034], [6.77, 0.914, 20.322], [8.788, 7.032, 16.423], [4.633, 4.862, 19.13], [10.306, 4.421, 18.7], [6.587, 4.392, 23.934], [3.162, 5.798, 20.172], [0.069, 3.587, 16.86], [10.323, 5.789, 20.254], [0.765, 0.463, 18.087], [10.087, 4.391, 23.937], [1.94, 10.244, 16.809], [3.086, 4.392, 23.936], [1.673, 1.322, 15.437], [9.08, 5.624, 12.509], [7.976, 8.45, 17.598], [6.391, 6.737, 11.668], [0.03, 9.842, 15.661], [0.214, 8.451, 19.305], [4.175, 10.139, 14.034], [2.86, 8.531, 17.619], [0.161, 7.207, 15.547], [5.206, 8.925, 15.852], [2.525, 6.292, 16.217], [7.826, 8.616, 12.328], [9.803, 3.304, 14.331], [8.691, 9.216, 19.714], [2.049, 2.938, 16.813], [7.769, 6.662, 13.482], [7.372, 10.246, 15.878], [3.292, 9.588, 10.453], [0.887, 1.846, 12.78], [1.111, 3.961, 13.439]]}, "structure_after_r2SCAN": {"cell_angstrom": [10.5, 10.5, 29.0], "elements": "O Si O O O O Si O O O Si O O Si O O Si Si Si O O Si O O O Si Si O Si O O O Si O O Si Si O O Si O Si O Si O O O O Si Si O O Si O O Si O O Si O O O O O O O Si O O O Si O O O Hf O O O O O Hf O O Hf O O Hf O O O Hf O O O Hf O O O Hf O Hf O O O O O O O O O O O Hf O O Hf Hf Hf O O Hf O O Hf Hf Hf Hf Hf Hf Hf O O O Hf Hf Hf O O O O O O Hf O O O O O O O Nd O O O Nd O O Nd In In Nd In O In", "tags": "01001000101100110111010010110011010010011000100000010010000101110110111111221222111211221221211221211122211212222211212222212122211111112111121211111111111111111111", "positions_angstrom": [[7.891, 5.193, 6.202], [10.328, 10.055, 10.012], [6.822, 0.282, 7.932], [1.609, 0.13, 7.882], [1.854, 1.707, 10.149], [0.536, 1.276, 5.761], [8.693, 3.921, 6.866], [8.406, 7.182, 7.903], [8.714, 0.253, 13.769], [0.491, 7.145, 7.796], [8.499, 3.644, 9.876], [8.011, 2.114, 9.641], [2.058, 3.404, 5.252], [9.74, 7.282, 8.842], [9.916, 6.375, 10.123], [4.908, 10.419, 9.625], [4.563, 2.6, 8.141], [0.444, 8.622, 14.808], [3.632, 3.964, 10.668], [7.34, 4.563, 10.529], [5.439, 8.671, 7.635], [9.094, 9.638, 12.681], [3.94, 5.146, 5.113], [1.858, 6.798, 5.523], [2.979, 5.118, 9.742], [4.308, 0.776, 5.812], [6.036, 5.455, 10.673], [10.278, 8.672, 13.312], [6.03, 9.64, 8.786], [7.02, 7.79, 5.729], [5.174, 9.034, 12.191], [1.26, 9.6, 10.528], [7.302, 1.797, 8.198], [9.61, 8.838, 9.264], [4.41, 7.724, 5.368], [0.564, 7.515, 6.199], [6.431, 8.404, 11.44], [9.622, 7.086, 5.571], [4.414, 2.258, 5.063], [2.1, 1.735, 11.762], [9.443, 10.387, 11.336], [1.221, 1.483, 8.685], [6.127, 2.892, 8.238], [3.434, 6.524, 5.849], [2.812, 3.229, 11.889], [3.928, 3.719, 7.186], [5.436, 10.142, 5.455], [4.317, 1.161, 7.404], [8.194, 6.815, 6.323], [3.628, 3.622, 5.597], [8.135, 2.38, 6.914], [2.093, 8.751, 14.865], [0.884, 2.815, 6.181], [3.536, 6.479, 7.459], [10.235, 0.947, 9.121], [1.424, 10.497, 6.26], [8.848, 4.271, 8.427], [2.868, 0.084, 5.524], [5.616, 8.594, 6.018], [9.804, 3.841, 10.806], [0.703, 9.109, 5.942], [4.909, 4.603, 11.462], [1.114, 5.369, 12.003], [3.073, 0.5, 12.134], [10.112, 3.799, 6.093], [4.069, 2.772, 9.659], [3.808, 6.376, 9.051], [1.507, 2.741, 7.698], [5.413, 5.966, 9.282], [6.814, 8.755, 9.924], [10.145, 5.368, 11.361], [3.542, 7.683, 9.893], [3.44, 0.91, 17.606], [9.71, 0.314, 20.377], [9.784, 0.339, 22.443], [8.037, 9.723, 22.156], [8.062, 8.181, 15.035], [6.285, 9.401, 23.968], [8.035, 6.999, 21.964], [8.032, 1.749, 21.956], [10.146, 1.389, 14.734], [6.16, 4.774, 20.242], [8.692, 5.279, 17.57], [4.534, 8.253, 23.545], [2.822, 0.439, 20.294], [7.962, 5.638, 15.244], [1.033, 8.255, 23.548], [1.033, 4.476, 22.158], [1.066, 5.751, 18.112], [4.533, 9.724, 22.153], [8.033, 3.0, 23.542], [4.632, 6.273, 17.874], [8.034, 4.474, 22.156], [6.065, 0.645, 17.654], [0.973, 1.099, 19.82], [2.785, 1.708, 23.912], [2.788, 6.959, 23.921], [5.217, 1.109, 15.086], [6.284, 5.588, 22.447], [5.262, 9.139, 19.286], [5.091, 8.182, 17.588], [3.686, 3.798, 17.427], [4.532, 4.476, 22.157], [6.28, 6.96, 23.916], [6.283, 1.708, 23.91], [6.581, 3.393, 16.465], [5.21, 2.666, 19.143], [4.53, 7.0, 21.961], [8.653, 1.629, 15.994], [4.532, 1.75, 21.956], [9.78, 1.707, 23.915], [1.033, 9.725, 22.155], [2.783, 0.339, 22.441], [1.03, 7.002, 21.966], [2.035, 4.522, 15.183], [6.969, 2.844, 20.286], [8.035, 8.252, 23.547], [4.699, 0.543, 19.377], [2.782, 9.401, 23.968], [1.03, 1.752, 21.958], [4.532, 3.0, 23.542], [9.785, 9.399, 23.972], [9.781, 6.957, 23.924], [0.912, 6.813, 19.801], [9.783, 5.59, 22.45], [8.473, 3.77, 15.992], [1.032, 3.002, 23.544], [6.286, 0.337, 22.44], [2.782, 5.59, 22.449], [5.113, 2.196, 16.792], [8.529, 3.0, 19.237], [1.094, 2.884, 19.01], [6.503, 0.73, 20.36], [8.68, 7.044, 16.588], [4.388, 4.764, 19.187], [10.019, 4.223, 18.724], [6.283, 4.148, 23.97], [2.854, 5.599, 20.207], [-0.181, 3.499, 16.859], [10.043, 5.51, 20.318], [0.793, -0.021, 18.234], [9.783, 4.148, 23.972], [1.998, 10.192, 16.83], [2.782, 4.148, 23.972], [1.593, 1.404, 15.624], [9.138, 5.664, 12.557], [7.372, 8.254, 17.619], [6.424, 6.743, 11.675], [0.001, 9.919, 15.668], [-0.473, 8.026, 19.169], [4.088, 9.964, 13.982], [3.017, 8.506, 17.459], [0.116, 7.289, 15.725], [5.213, 8.805, 15.695], [2.366, 6.407, 16.396], [7.796, 8.665, 12.363], [9.677, 3.327, 14.325], [8.149, 9.186, 19.738], [1.849, 3.094, 16.833], [7.86, 6.766, 13.525], [7.206, 10.275, 15.771], [3.262, 9.607, 10.417], [0.907, 1.883, 12.869], [1.01, 4.017, 13.489]]}, "notes_on_the_results": {"known_limit": "Where our DFT code holds a lanthanide's 4f shell in the core, it uses pslibrary's PAW files with an added f projector. That projector was set by agreement with VASP, so a repeat in VASP isn't wholly independent. "}, "run_times": ["melt and quench of 2 cells with the learned potential PET-MAD, 64 runs (164 atoms): 2,757 to 4,960 s each on 4 vCPUs (AMD EPYC, Intel Xeon).", "r²SCAN relaxation in our DFT code, 127 runs (164 atoms): 118 to 1,465 s each on 16 vCPUs (AMD EPYC, Intel Xeon).", "HSE06 single point in our DFT code, 4 runs (164 atoms): 840 to 1,235 s each on 16 vCPUs (Intel Xeon)."]}